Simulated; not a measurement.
{"formula": "AcMoO4Br", "space_group": "C2/m", "property": "band gap", "method": {"name": "HSE06, without phonons or spin–orbit coupling, but for the values that name the coupling", "program": "dft", "known_error": "In our tests on 25 oxides of early transition metals to which it gave 2 to 4 eV, HSE06 missed the measured gap, mostly an edge of absorption, by 0.4 eV on average, and was usually too wide."}, "notes": ["HSE06's band edges were sought on its k-mesh, at points where the ground state's bands lie at or near their edges, and where its own levels pointed to a narrower gap. So a place that symmetry doesn't fix is usually taken from those bands, and is only rough.", "The change that spin–orbit coupling makes to the gap is from HSE06 made self-consistent with it.", "Coordinates of k are in the reciprocal axes of the conventional cell.", "The remaining notes are on the crystal's structure and ground state.", "The crystal lies 34 meV per atom above another structure of this formula, one built by analogy with a form of LaMoO₄Br, in space group Pc."], "structure": {"cell": {"a": 11.031, "b": 7.738, "c": 7.294, "beta": 105.18}, "sites": [["Ac", "4i", 0.2324, 0, 0.1358], ["Mo", "4i", 0.3656, 0, 0.7411], ["O", "4i", 0.2983, 0, 0.4955], ["O", "4i", 0.4708, 0, 0.2136], ["O", "8j", 0.186, 0.3214, 0.1434], ["Br", "4i", 0.022, 0, 0.7528]], "relaxed_in": "r²SCAN", "starting_structure": "a calculated one from the Alexandria database"}, "values": {"band_gap_eV": 3.39, "gap_type": "indirect", "valence_top_at": "zone-boundary point k = (1, 0, 0)", "conduction_bottom_at": "zone-boundary point k = (0, 0, 0.5)", "least_direct_gap_eV": 3.63, "least_direct_gap_at": "near k = (0, 0.33, 0)", "band_gap_with_spin_orbit_eV": 3.34, "least_direct_gap_with_spin_orbit_eV": 3.59}, "ground_state": {"method": "r²SCAN", "program": "dft", "energy_above_hull_meV_per_atom": 34, "band_gap_eV": 2.65, "band_gap_with_spin_orbit_eV": 2.61, "magnetic_order": "none"}, "run_times": {"this_property": ["HSE06 single point with band energies, 2 runs (14 atoms): 14 s (18 k-points, bands at 2 k-points) and 33 s (30 k-points, bands at 6 k-points) on 16 vCPUs (AMD EPYC).", "HSE06+SOC single point with band energies (14 atoms, 18 k-points, bands at 2 k-points): 7.6 min on 32 vCPUs (AMD EPYC).", "Together these used 4.3 vCPU-hours."]}}